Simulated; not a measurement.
{"material": "amorphous Ge₃₇In₁₃Se₅₀", "family": "selector and phase-change alloys", "design": {"base": "Se", "second": "Ge", "second_percent": 37, "third": "In", "third_percent": 13, "fourth": null, "fourth_percent": 0}, "nominal_atomic_percent": {"Ge": 37.0, "In": 13.0, "Se": 50.0}, "method": "One cell of this glass, which learned potentials quenched from the melt and DFT then relaxed. One cell's values scatter about the glass's. The melts were cooled under a load, which was chosen to bring six trial glasses near their measured densities. So fast a quench leaves more disorder than a real glass has, and the composition may really crystallise or unmix. VASP then calculated the cells in r²SCAN+rVV10 at one k-point, without spin. A cell counts as relaxed if no force is over 0.15 eV/Å. A learned potential proposes how the ions follow a strain or a field, and directions in which it slides are pinned. That can leave one cell's modulus a fifth too high. The moduli are Voigt's averages, an upper bound. Neighbours are counted within 0.4 Å of the sum of their covalent radii but not across four-membered rings, and their means are over the atoms. The mean bond length averages each kind of bond's median. The formation energy is from the elements' crystals and molecules, whose runs had their own cutoff and k-meshes, with no correction. The electrons' responses are plain r²SCAN's. The spectrum is of independent electrons on a finer mesh, with the empty bands raised by HSE06's shift. Tauc's line is fitted where α is 100,000 to 400,000 per cm. The index is at 1550 nm, from that spectrum alone. The index leaves out the defects' absorption, below the Tauc gap or under 0.25 eV in r²SCAN. A nearly gapless cell's index can be a fifth from the others'.", "check_against_measurements": {"summary": "Against measurements on chalcogenide films and glasses, this method's mean error, and its root-mean-square error in a change, were: density 3% low and 4% (32 cases, and 1 with no value); Young's modulus 14% low and 20% (32 cases); index 7% high and 11% (18 cases); dielectric constant κ 4% high and 24% (8 cases, and 2 with no value); Tauc gap 22% low and 29% (27 cases). Over amorphous materials of all sorts, they were 1% high and 2% for 50 bond lengths, and 1% high and 13% for 53 coordination numbers. Between like materials the Tauc gap did no better than predicting no change. There were too few cases to judge dielectric constant κ. No formation energy or thermal conductivity was compared.", "properties": {"density": {"bar": "met", "least_change_taken_as_resolved": "10%"}, "Young's modulus": {"bar": "missed, with an error in a change of 20%, against a bar of 13% and 44% for predicting no change", "least_change_taken_as_resolved": "22%"}, "refractive index": {"bar": "missed, with an error in a change of 11%, against a bar of 3.5% and 22% for predicting no change", "least_change_taken_as_resolved": "13%"}, "mean bond length": {"bar": "missed, with an error in a change of 2.7% among films, against a bar of 2% and 22% for predicting no change", "least_change_taken_as_resolved": "4%"}, "mean coordination number": {"bar": "missed, with an error in a change of 13% (15% among films), against a bar of 10% and 69% for predicting no change", "least_change_taken_as_resolved": "17%"}}, "failed": {"Tauc gap, between like materials": "an error in a change of 29%, against a bar of 9% and 24% for predicting no change"}}, "atoms_in_the_cell": {"Ge": 38, "In": 14, "Se": 51}, "density_g_per_cm3": 5.114, "youngs_modulus_gpa": 33.559, "mean_coordination": 3.301, "mean_bond_length_angstrom": 2.591, "formation_energy_ev_per_atom": -0.236, "static_dielectric_constant": 22.268, "refractive_index": 3.641, "tauc_gap_ev": 0.678, "bulk_modulus_gpa": 25.999, "shear_modulus_gpa": 13.059, "electronic_dielectric_constant": 11.407, "hse06_gap_between_levels_at_gamma_ev": 0.91, "failures": [], "structure_from_the_learned_potential": {"cubic_cell_side_angstrom": 13.986, "positions_angstrom": {"Ge": [[8.635, 10.705, 12.734], [0.224, 8.856, 8.874], [7.663, 2.382, 12.153], [11.422, 8.259, 4.97], [1.596, 5.26, 8.353], [9.905, 1.913, 11.146], [6.223, 1.314, 8.94], [12.678, 3.761, 6.946], [6.681, 9.978, 9.8], [0.464, 5.203, 12.862], [11.573, 11.434, 3.459], [2.089, 3.505, 11.772], [3.149, 5.408, 5.738], [6.295, 1.02, 2.21], [7.478, 2.637, 0.666], [10.869, 3.848, 9.976], [1.672, 9.067, 6.865], [7.937, 9.478, 3.951], [3.684, 1.308, 11.225], [12.898, 6.967, 11.709], [2.789, 11.197, 6.251], [13.619, 12.84, 4.312], [11.989, 4.376, 13.524], [12.552, 5.092, 2.987], [10.607, 8.773, 10.411], [8.162, 13.311, 2.151], [4.226, 6.719, 3.736], [6.711, 10.899, 7.447], [0.887, 12.692, 0.808], [8.732, 10.075, 6.254], [6.65, 4.009, 4.693], [2.411, 13.065, 10.636], [12.628, 11.33, 11.928], [4.962, 2.207, 4.07], [13.317, 1.271, 4.698], [1.105, 8.189, 4.638], [1.198, 11.156, 11.792], [5.596, 9.597, 13.79]], "In": [[2.128, 0.493, 7.329], [9.979, 2.489, 4.174], [3.145, 1.567, 0.758], [2.23, 7.032, 11.895], [11.202, 0.583, 0.991], [13.794, 8.396, 0.585], [4.394, 11.556, 3.486], [6.574, 6.284, 12.488], [5.824, 13.344, 7.288], [12.19, 13.611, 10.576], [8.965, 6.057, 2.367], [6.677, 7.324, 7.267], [3.52, 5.255, 1.604], [7.79, 3.235, 8.017]], "Se": [[11.487, 1.609, 6.236], [10.098, 13.669, 3.545], [8.979, 10.723, 10.2], [8.983, 13.493, 13.907], [9.203, 7.888, 7.041], [10.745, 5.572, 11.683], [3.518, 12.194, 8.45], [6.372, 0.537, 11.23], [9.935, 8.626, 2.921], [9.741, 2.877, 1.425], [13.318, 9.18, 3.394], [2.951, 8.706, 3.184], [3.201, 5.169, 10.253], [11.074, 10.689, 5.92], [3.913, 2.132, 8.865], [0.889, 5.853, 4.77], [7.787, 1.945, 5.569], [7.06, 4.318, 10.889], [4.331, 7.364, 13.452], [9.92, 0.258, 9.455], [7.259, 11.061, 2.24], [1.66, 13.02, 3.003], [7.808, 8.345, 13.518], [5.537, 10.951, 11.652], [13.506, 6.594, 9.232], [10.264, 5.095, 4.462], [5.386, 9.409, 6.192], [0.876, 5.664, 1.205], [11.047, 9.657, 12.809], [6.174, 7.668, 9.851], [3.996, 3.705, 13.445], [1.13, 0.614, 13.424], [4.218, 0.214, 5.344], [4.904, 13.67, 0.837], [0.936, 2.516, 5.995], [5.908, 4.843, 6.959], [2.167, 10.844, 13.961], [2.082, 9.312, 10.455], [12.895, 2.323, 2.542], [0.618, 0.368, 9.675], [11.366, 6.304, 1.011], [13.073, 3.246, 9.367], [0.489, 12.344, 6.505], [12.41, 10.344, 9.402], [6.68, 7.396, 3.551], [12.581, 12.177, 0.641], [6.907, 4.96, 1.009], [2.867, 2.804, 3.016], [3.063, 7.228, 7.576], [9.933, 4.67, 7.983], [11.908, 1.533, 12.469]]}}, "structure_relaxed_by_dft": {"cubic_cell_side_angstrom": 13.969, "positions_angstrom": {"Ge": [[9.872, 9.699, 13.505], [0.512, 9.05, 8.712], [7.41, 2.041, 11.951], [11.259, 8.182, 4.791], [1.753, 5.434, 8.235], [9.636, 1.507, 10.982], [6.051, 0.739, 8.528], [12.107, 4.029, 7.226], [7.18, 9.801, 10.277], [0.309, 5.101, 12.879], [11.713, 11.383, 3.455], [2.038, 3.668, 11.551], [3.245, 5.486, 5.519], [6.127, 1.103, 2.143], [7.364, 2.47, 0.485], [10.507, 3.641, 10.208], [1.931, 9.235, 6.692], [7.791, 9.626, 4.352], [3.758, 1.383, 10.984], [12.32, 6.183, 11.457], [3.204, 11.303, 6.144], [13.54, 13.079, 4.353], [11.885, 4.074, 13.862], [12.057, 5.246, 3.661], [10.876, 8.452, 10.3], [7.789, 13.183, 2.318], [4.283, 6.747, 3.541], [7.153, 11.24, 8.082], [0.587, 13.11, 0.62], [9.027, 10.247, 6.503], [6.618, 4.203, 4.693], [2.44, 13.279, 10.309], [12.7, 11.176, 11.688], [4.876, 2.417, 3.944], [13.212, 1.491, 5.044], [1.198, 8.373, 4.482], [1.207, 11.477, 11.519], [5.793, 9.324, 0.142]], "In": [[2.311, 0.68, 7.161], [9.981, 2.355, 4.118], [2.919, 1.762, 0.68], [1.73, 7.321, 11.916], [10.562, 0.109, 0.648], [0.997, 8.461, 0.702], [3.547, 12.053, 3.228], [6.474, 6.054, 12.41], [6.702, 13.233, 5.917], [12.355, 13.471, 10.348], [8.755, 6.387, 2.132], [6.96, 7.302, 7.389], [3.578, 5.426, 1.307], [7.634, 2.953, 8.106]], "Se": [[11.299, 1.697, 6.485], [9.848, 13.496, 3.529], [9.448, 10.432, 11.116], [8.38, 12.765, 0.049], [9.523, 7.92, 6.948], [10.166, 4.988, 12.217], [3.744, 12.388, 8.361], [6.142, 0.184, 10.993], [9.712, 8.994, 2.93], [9.62, 2.542, 1.308], [13.463, 9.291, 3.069], [3.102, 8.82, 3.022], [3.13, 5.568, 10.32], [11.422, 10.491, 5.893], [4.045, 2.238, 8.618], [1.021, 6.03, 4.665], [7.661, 2.013, 5.385], [6.72, 3.993, 10.776], [4.304, 7.357, 13.286], [9.854, 13.881, 9.305], [6.5, 11.296, 3.095], [1.242, 13.834, 2.78], [7.991, 7.942, 13.761], [5.736, 10.594, 11.99], [13.733, 6.842, 8.879], [9.625, 5.043, 4.412], [5.876, 9.648, 6.72], [0.838, 5.604, 1.208], [11.943, 8.351, 12.673], [7.313, 7.388, 10.066], [3.927, 3.715, 13.229], [0.797, 1.094, 13.291], [4.207, 0.368, 5.086], [4.608, 13.746, 0.843], [0.953, 2.714, 6.069], [5.991, 4.893, 7.058], [2.103, 11.414, 13.815], [2.262, 9.533, 10.374], [12.492, 2.609, 3.013], [0.672, 0.678, 9.412], [11.343, 6.089, 1.39], [12.79, 3.469, 9.619], [0.85, 12.406, 6.294], [12.504, 10.302, 9.289], [6.707, 7.36, 3.863], [12.406, 12.168, 0.707], [6.815, 4.778, 0.948], [2.83, 3.13, 2.9], [3.289, 7.321, 7.327], [9.706, 4.672, 8.222], [11.563, 1.29, 12.395]]}}, "run_times": ["melt and quench on a learned NEP in LAMMPS, and an anneal on PET-MAD-S 1.6, 6 runs (97 to 103 atoms): 1,048 to 1,542 s each on 4 vCPUs (AMD EPYC).", "r²SCAN+rVV10 relaxation in VASP, 6 runs (97 to 103 atoms): 538 to 1,929 s each on 16 vCPUs (AMD EPYC, Intel Xeon).", "r²SCAN response to a field in VASP, 4 runs (97 to 103 atoms): 2,434 to 5,641 s each on 16 vCPUs (AMD EPYC, Intel Xeon).", "r²SCAN+rVV10 force constants in VASP, 4 runs (97 to 103 atoms): 395 to 667 s each on 16 vCPUs (AMD EPYC, Intel Xeon).", "r²SCAN+rVV10 elastic constants in VASP, 6 runs (97 to 103 atoms): 737 to 1,626 s each on 16 vCPUs (AMD EPYC, Intel Xeon).", "HSE06 levels in VASP, 4 runs (97 to 103 atoms): 147 to 542 s each on 16 vCPUs (AMD EPYC, Intel Xeon).", "r²SCAN optical spectrum in VASP, 4 runs (97 to 103 atoms): 373 to 606 s each on 16 vCPUs (AMD EPYC, Intel Xeon)."]}